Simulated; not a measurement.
{"formula": "Nb2O5", "space_group": "C2/c", "property": "a dopant's or impurity's charge states, levels and formation energy", "of": {"defect": "Zn on Nb's site"}, "series": ["Guests on Nb's site in Nb2O5 (C2/c)", "Zn on Nb's site in different crystals"], "results": {"r²SCAN": {"method": {"name": "r²SCAN supercell at one k-point, searched from several starting structures in PBEsol, corrected for its size, and set against HSE06's band edges, with the energies of the states that are stable or nearly so from a larger supercell of 168 atoms", "program": "VASP 6.6.1 for the supercells and the alignment of the band edges, and our DFT code for the host's permittivities, gap in HSE06 and competing phases, with our own scripts for the search, the relaxations and the size correction", "known_error": "As it's run here, against 16 measured levels of s and p elements on a site (12 in Si or Ge), this method was 0.09 eV off on average, or 7% of the gap (34% at worst), where guessing mid-gap is 31% off. That passed our mark. It gave no value for 2 more. The tests of the method as it's run here weren't blind: the calculation, and our rules for which values count, were refined after results on those cases had been seen, though nothing was fitted to them. Formation energies were checked only for 8 interstitial 3d metals in Si, and were 0.43 eV (16%) from measured ones on average, and mostly too low.", "formation_energies": "They are VASP's, all raised by 0.37 eV, which is our DFT code's difference from it on single points at a charge of −3, each with its own elements. That is because VASP's PAW files here are lighter. At a charge of +1 the shifted energy still lies about 0.20 eV below our DFT code's. The codes' difference can change with the guest's valence and bonds, so at another charge most of that shift may not apply."}, "values": {"host_band_gap_in_HSE06_eV": 4.06, "stable_charges": [3, 2, 1, -3], "further_charges_may_be_stable": true, "transition_levels": [{"charges": "+3/+2", "above_valence_band_eV": 0.7, "below_conduction_band_eV": 3.36}, {"charges": "+2/+1", "above_valence_band_eV": 0.97, "below_conduction_band_eV": 3.09}, {"charges": "+1/-3", "above_valence_band_eV": 1.54, "below_conduction_band_eV": 2.52}], "formation_energy_with_fermi_level_at_valence_band_top_eV": {"+3": 6.28, "+2": 6.99, "+1": 7.96, "0": 9.51, "-1": 11.45, "-2": 12.69, "-3": 14.1}, "formation_energy_with_fermi_level_in_mid_gap_eV": 8.01, "growth_for_these_energies": {"chemical_potentials_from_elements_at_0_K_eV": {"Zn": 0.0, "Nb": 0.0}}, "unpaired_electrons": {"+3": 0, "+2": 1, "+1": 0, "-3": 0}}, "bader_charges": {"method": "Bader's partition of r²SCAN's density in our DFT code, on VASP's structures and spins, in units of e. They are usually much smaller than formal charges.", "by_the_cell's_charge": {"+3": {"guest": 1.44, "atom_that_it_replaces": 2.88, "nearest_neighbours": [{"element": "O", "count": 5, "mean_charge": -0.96, "in_the_perfect_crystal": -1.18}]}, "+2": {"guest": 1.43, "atom_that_it_replaces": 2.88, "nearest_neighbours": [{"element": "O", "count": 5, "mean_charge": -1.0, "in_the_perfect_crystal": -1.18}]}, "+1": {"guest": 1.44, "atom_that_it_replaces": 2.88, "nearest_neighbours": [{"element": "O", "count": 5, "mean_charge": -1.05, "in_the_perfect_crystal": -1.18}]}, "−3": {"guest": 1.45, "atom_that_it_replaces": 2.88, "nearest_neighbours": [{"element": "O", "count": 6, "mean_charge": -1.13, "in_the_perfect_crystal": -1.17}]}}}, "second_code": {"method": "Our DFT code repeated the stable states in r²SCAN as single points on VASP's structures and spins, with its own PAW files and its own energies of the elements. It then searched each for a lower electronic state, with the spin free and the atoms held. The structures, the band edges, any change in a larger supercell and any hydrogen-like estimate are taken from the first calculation, so those aren't checked.", "levels_above_valence_band": {"(+3/+2)": {"VASP_eV": 0.7, "dft_eV": 0.71, "difference_as_percent_of_the_gap": 0.1}, "(+2/+1)": {"VASP_eV": 0.97, "dft_eV": 1.01, "difference_as_percent_of_the_gap": 0.9}, "(+1/−3)": {"VASP_eV": 1.54, "dft_eV": 1.49, "difference_as_percent_of_the_gap": -1.2}}, "formation_energy_from_the_elements_in_mid_gap": {"VASP_eV": 7.64, "dft_eV": 8.01, "difference_as_percent": 4.9}, "search_by_charge": {"+3": "It found no state more than 0.05 eV lower.", "+2": "It found no state more than 0.05 eV lower.", "+1": "It found no state more than 0.05 eV lower.", "−3": "It found no state more than 0.05 eV lower."}}, "g0w0": {"method": "Our DFT code ran G₀W₀ from r²SCAN, without spin–orbit coupling, on the host's own cell, with a k-mesh of 3×3×3, and on the defect's closed shells, with the supercell's 70 sites and one k-point. A closed shell's quasiparticle gives the level with the atoms held, and our own code corrects that for the cell's size, taking its charge as a point. VASP's energy of the relaxation that follows is added where an electron leaves, and subtracted where one arrives. A level that takes several electrons at once is the mean of its steps. These levels weren't converged in the cell's size or checked against measurements, and a d or f level can depend strongly on the functional from which G₀W₀ starts.", "host's_gap_eV": 4.08, "levels": {"(+3/+2)": {"r²SCAN's_level_as_percent_of_HSE06's_gap": 17, "doubt": "Our DFT code warned of this quasiparticle, or it mixes several of r²SCAN's orbitals.", "G₀W₀'s_level_above_its_valence_band_eV": 0.41, "as_percent_of_its_gap": 10, "steps": [{"from_charge": 3, "to_charge": 2, "G₀W₀'s_level_with_the_atoms_held_eV": 1.27, "r²SCAN's_relaxation_energy_eV": 0.61, "change_in_a_larger_supercell_eV": -0.24}]}, "(+2/+1)": {"r²SCAN's_level_as_percent_of_HSE06's_gap": 24, "doubt": "Our DFT code warned of this quasiparticle, or it mixes several of r²SCAN's orbitals.", "as_percent_of_its_gap": 10, "steps": [{"from_charge": 1, "to_charge": 2, "G₀W₀'s_level_with_the_atoms_held_eV": -0.19, "change_in_a_larger_supercell_eV": -0.23}]}}}}, "HSE06": {"method": {"name": "HSE06 supercell at one k-point, with the atoms relaxed from where r²SCAN left them after a search in PBEsol, and also from where the other hybrid did, and from its own state with a further hole, and corrected for its size, with r²SCAN's changes of energy in a larger supercell of 168 atoms", "program": "Our DFT code, after the semilocal runs in VASP 6.6.1, with our own scripts for the search, the relaxations and the size correction", "known_error": "As it's run here, against 18 measured levels of s and p elements on a site (13 in Si or Ge), this method was 0.08 eV off on average, or 9% of the gap (36% at worst), and mostly too high, where guessing mid-gap is 32% off. That passed our mark. The tests of the method as it's run here weren't blind: the calculation, and our rules for which values count, were refined after results on those cases had been seen, though nothing was fitted to them."}, "values": {"host_band_gap_eV": 4.08, "stable_charges": [3, 2, 1, 0, -3], "transition_levels": [{"charges": "+3/+2", "above_valence_band_eV": 0.36, "below_conduction_band_eV": 3.72}, {"charges": "+2/+1", "above_valence_band_eV": 1.04, "below_conduction_band_eV": 3.04}, {"charges": "+1/0", "above_valence_band_eV": 1.43, "below_conduction_band_eV": 2.65}, {"charges": "0/-3", "above_valence_band_eV": 1.64, "below_conduction_band_eV": 2.44}], "further_charges_may_be_stable": true}}, "DD-RSH-CAM": {"method": {"name": "DD-RSH-CAM supercell at one k-point, with the atoms relaxed from where r²SCAN left them after a search in PBEsol, and also from where the other hybrid did, and from its own state with a further hole, and corrected for its size, with r²SCAN's changes of energy in a larger supercell of 168 atoms", "program": "Our DFT code, after the semilocal runs in VASP 6.6.1, with our own scripts for the search, the relaxations and the size correction", "known_error": "As it's run here, against 16 measured levels of s and p elements on a site (13 in Si or Ge), this method was 0.10 eV off on average, or 10% of the gap (42% at worst), and mostly too high, where guessing mid-gap is 31% off. That passed our mark. It gave no value for 2 more. The tests of the method as it's run here weren't blind: the calculation, and our rules for which values count, were refined after results on those cases had been seen, though nothing was fitted to them."}, "values": {"host_band_gap_eV": 4.82, "stable_charges": [3, 2, 1, 0, -3], "further_charges_may_be_stable": true, "transition_levels": [{"charges": "+3/+2", "above_valence_band_eV": 0.92, "below_conduction_band_eV": 3.9}, {"charges": "+2/+1", "above_valence_band_eV": 1.72, "below_conduction_band_eV": 3.1}, {"charges": "+1/0", "above_valence_band_eV": 1.8, "below_conduction_band_eV": 3.01}, {"charges": "0/-3", "above_valence_band_eV": 2.28, "below_conduction_band_eV": 2.54}]}}}, "formation_energy_from_the_elements_in_mid_gap": {"about": "The guest comes from its element at 0 K, and any atom that it replaces returns to its own, so no compound limits their chemical potentials. The Fermi level is in the middle of HSE06's gap, and each method has its own lowest charge there. The elements have r²SCAN's structures and magnetic orders in each method, but for weak moments and moves worth under 0.05 eV, and any change that r²SCAN found in a larger supercell is added in each, unless the notes on HSE06 say otherwise. Unless it's noted otherwise, the r²SCAN and rev-vdW-DF2 values are VASP's, shifted by our DFT code's difference from it on single points in r²SCAN. The HSE06 value comes from the same code and supercells as its levels, with no dispersion forces. The rev-vdW-DF2 value comes from single points in VASP on r²SCAN's structures and spins, at each charge within 0.5 eV of the lowest in r²SCAN. HSE06's and rev-vdW-DF2's formation energies haven't been checked against measurements. HSE06's value rests on elemental Nb, and a hybrid is poorly suited to a metal with partly filled d bands. The shift of VASP's values is 0.37 eV upwards.", "r²SCAN": {"program": "VASP, shifted towards our DFT code", "charge": -3, "energy_eV": 8.01}, "HSE06": {"program": "our DFT code", "charge": -3, "energy_eV": 8.0, "by_charge_with_fermi_level_at_valence_band_top_eV": {"+3": 6.35, "+2": 6.71, "+1": 7.76, "0": 9.19, "−3": 14.12}}, "rev-vdW-DF2": {"program": "VASP, shifted towards our DFT code", "charge": -3, "energy_eV": 7.65}, "agreement": {"on_the_sign": "they agree", "spread_eV": 0.36, "spread_as_percent_of_the_mean_size": 5}}, "explaining_quantities": {"about": "These are for the first supercell, and the charges that came out stable, except those whose energy is only an estimate. Each functional relaxes from the last one's structure, and stops once it's predicted to gain under 8 meV more (16 in r²SCAN, after its first step), so distances may be a few hundredths of an Å off its own minimum, or still the last one's. One k-point can split bonds that should be equal, by as much as 6% for a soft centre in a narrow gap, and so a splitting of that size doesn't show a real distortion. A guest's move off its site may be false too. Orbitals are Kohn–Sham ones at the supercell's one k-point, which misses the band edges, and count from that functional's own valence-band top with no correction for the cell's charge, so they aren't transition levels. The nearest atoms needn't all be bonded.", "host_band_edges_on_r²SCAN's_structure_with_the_mean_potentials_aligned": {"r²SCAN": {"valence_band_top_eV": 0.0, "conduction_band_bottom_eV": 3.01}, "HSE06": {"valence_band_top_eV": -0.7, "conduction_band_bottom_eV": 3.36}}, "host_static_permittivity_in_r²SCAN_principal_values": [17.1, 30.3, 58.0], "r²SCAN": {"moments_and_shares": "within VASP's atomic spheres", "nearest_atoms_of_the_replaced_atom_Å": {"O": [1.82, 1.93, 1.96, 2.06, 2.13, 2.23]}, "by_charge": {"+3": {"nearest_atoms_Å": {"O": [1.93, 1.94, 2.0, 2.06, 2.3, 2.93]}, "guest_off_its_site_Å": 0.45, "largest_move_of_a_host_atom_Å": 2.16, "the_cell's_moment_μB": 0, "highest_filled_orbital": {"eV": 0.08, "percent_on_the_guest": 2}, "lowest_empty_orbital": {"eV": 0.62, "percent_on_the_guest": 3}}, "+2": {"nearest_atoms_Å": {"O": [1.94, 1.95, 2.0, 2.12, 2.21, 2.8]}, "guest_off_its_site_Å": 0.46, "largest_move_of_a_host_atom_Å": 1.99, "the_cell's_moment_μB": 1, "moment_on_the_guest_μB": 0.02, "highest_filled_orbital": {"eV": 0.26, "percent_on_the_guest": 6}, "lowest_empty_orbital": {"eV": 1.56, "percent_on_the_guest": 3}}, "+1": {"nearest_atoms_Å": {"O": [1.98, 2.01, 2.01, 2.08, 2.1, 2.5]}, "guest_off_its_site_Å": 0.4, "largest_move_of_a_host_atom_Å": 1.79, "the_cell's_moment_μB": 0, "highest_filled_orbital": {"eV": 0.23, "percent_on_the_guest": 7}, "lowest_empty_orbital": {"eV": 3.09, "percent_on_the_guest": 0}}, "-3": {"nearest_atoms_Å": {"O": [1.96, 1.99, 2.07, 2.07, 2.16, 2.22]}, "guest_off_its_site_Å": 0.07, "largest_move_of_a_host_atom_Å": 0.24, "the_cell's_moment_μB": 0, "highest_filled_orbital": {"eV": 0.06, "percent_on_the_guest": 7}, "lowest_empty_orbital": {"eV": 3.07, "percent_on_the_guest": 0}}}}, "HSE06": {"moments_and_shares": "Hirshfeld's and Voronoi's, in our DFT code", "nearest_atoms_of_the_replaced_atom_Å": {"O": [1.78, 1.91, 1.94, 2.07, 2.12]}, "by_charge": {"+3": {"nearest_atoms_Å": {"O": [1.91, 1.96, 1.97, 2.18, 2.47]}, "guest_off_its_site_Å": 0.57, "largest_move_of_a_host_atom_Å": 2.14, "the_cell's_moment_μB": 0, "highest_filled_orbital": {"eV": 0.01, "percent_on_the_guest": 1}, "lowest_empty_orbital": {"eV": 1.73, "percent_on_the_guest": 1}}, "+2": {"nearest_atoms_Å": {"O": [1.91, 1.93, 1.96, 2.38, 2.42]}, "guest_off_its_site_Å": 0.66, "largest_move_of_a_host_atom_Å": 1.69, "the_cell's_moment_μB": 1, "moment_on_the_guest_μB": 0.01, "highest_filled_orbital": {"eV": 0.07, "percent_on_the_guest": 1}, "lowest_empty_orbital": {"eV": 3.46, "percent_on_the_guest": 2}}, "+1": {"nearest_atoms_Å": {"O": [2.0, 2.01, 2.05, 2.1, 2.13]}, "guest_off_its_site_Å": 0.41, "largest_move_of_a_host_atom_Å": 1.86, "the_cell's_moment_μB": 0, "highest_filled_orbital": {"eV": 0.32, "percent_on_the_guest": 3}, "lowest_empty_orbital": {"eV": 4.28, "percent_on_the_guest": 0}}, "0": {"nearest_atoms_Å": {"O": [1.96, 2.0, 2.02, 2.03, 2.13, 2.38]}, "guest_off_its_site_Å": 0.5, "largest_move_of_a_host_atom_Å": 1.48, "the_cell's_moment_μB": 1, "moment_on_the_guest_μB": 0.01, "highest_filled_orbital": {"eV": 0.61, "percent_on_the_guest": 5}, "lowest_empty_orbital": {"eV": 3.58, "percent_on_the_guest": 1}}, "-3": {"nearest_atoms_Å": {"O": [1.97, 2.01, 2.11, 2.11, 2.21, 2.23]}, "guest_off_its_site_Å": 0.07, "largest_move_of_a_host_atom_Å": 0.23, "the_cell's_moment_μB": 0, "highest_filled_orbital": {"eV": -0.03, "percent_on_the_guest": 1}, "lowest_empty_orbital": {"eV": 4.25, "percent_on_the_guest": 0}}}}, "DD-RSH-CAM": {"moments_and_shares": "Hirshfeld's and Voronoi's, in our DFT code", "nearest_atoms_of_the_replaced_atom_Å": {"O": [1.77, 1.9, 1.94, 2.06, 2.12]}, "by_charge": {"+3": {"nearest_atoms_Å": {"O": [1.87, 1.88, 2.0, 2.19], "Nb": [2.83]}, "guest_off_its_site_Å": 1.29, "largest_move_of_a_host_atom_Å": 1.96, "the_cell's_moment_μB": 0, "highest_filled_orbital": {"eV": 0.01, "percent_on_the_guest": 0}, "lowest_empty_orbital": {"eV": 3.19, "percent_on_the_guest": 0}}, "+2": {"nearest_atoms_Å": {"O": [1.89, 1.9, 1.94, 2.47, 2.71]}, "guest_off_its_site_Å": 0.84, "largest_move_of_a_host_atom_Å": 1.52, "the_cell's_moment_μB": 1, "moment_on_the_guest_μB": 0.01, "highest_filled_orbital": {"eV": -0.01, "percent_on_the_guest": 0}, "lowest_empty_orbital": {"eV": 4.94, "percent_on_the_guest": 2}}, "+1": {"nearest_atoms_Å": {"O": [2.0, 2.02, 2.06, 2.12, 2.13]}, "guest_off_its_site_Å": 0.4, "largest_move_of_a_host_atom_Å": 1.91, "the_cell's_moment_μB": 0, "highest_filled_orbital": {"eV": 0.25, "percent_on_the_guest": 2}, "lowest_empty_orbital": {"eV": 5.05, "percent_on_the_guest": 0}}, "0": {"nearest_atoms_Å": {"O": [1.97, 2.0, 2.01, 2.03, 2.14, 2.4]}, "guest_off_its_site_Å": 0.5, "largest_move_of_a_host_atom_Å": 1.54, "the_cell's_moment_μB": 1, "moment_on_the_guest_μB": 0.01, "highest_filled_orbital": {"eV": 0.54, "percent_on_the_guest": 4}, "lowest_empty_orbital": {"eV": 4.8, "percent_on_the_guest": 1}}, "-3": {"nearest_atoms_Å": {"O": [1.97, 2.02, 2.1, 2.13, 2.22, 2.23]}, "guest_off_its_site_Å": 0.08, "largest_move_of_a_host_atom_Å": 0.24, "the_cell's_moment_μB": 0, "highest_filled_orbital": {"eV": -0.05, "percent_on_the_guest": 0}, "lowest_empty_orbital": {"eV": 5.01, "percent_on_the_guest": 0}}}}}, "structure": {"host": {"relaxed_in": "r²SCAN", "relaxed_by": "our DFT code", "cell": {"a": 12.795, "b": 4.893, "c": 5.577, "beta": 104.55}, "sites": [["Nb", "8f", 0.1403, 0.2423, 0.2512], ["O", "4e", 0, 0.1056, 0.25], ["O", "8f", 0.1099, 0.4453, 0.9734], ["O", "8f", 0.2055, 0.07, 0.6279]], "starting_structure": "a measured one from the Crystallography Open Database"}, "defect_in_r²SCAN": {"supercell_vectors_Å": [[6.397, -7.339, 0.03], [-7.823, -2.446, 5.362], [-4.971, -7.339, -5.421]], "the_16_nearest_atoms_from_the_guest_by_charge_Å": {"+3": [["O", 0.99, -1.3, -1.04], ["O", -1.87, -0.37, -0.33], ["O", 0.19, -0.46, 1.94], ["O", 1.56, 1.27, 0.47], ["O", -1.26, 1.85, 0.53], ["O", -1.51, 2.44, -0.61], ["O", -0.75, -2.95, 0.82], ["O", 2.69, -1.08, 1.32], ["Nb", 2.0, 0.43, 2.48], ["Nb", -0.8, -2.05, 2.41], ["Nb", 2.66, -2.02, -0.25], ["O", -1.13, -1.25, -3.02], ["O", -2.64, 1.97, -1.22], ["Nb", -3.64, 0.18, -0.23], ["Nb", 0.64, -2.01, -2.98], ["O", 2.22, 1.88, -2.24]], "+2": [["O", 1.02, -1.27, -1.06], ["O", -1.87, -0.45, -0.31], ["O", 0.23, -0.47, 1.93], ["O", 1.64, 1.26, 0.45], ["O", -1.09, 1.85, 0.53], ["O", -1.36, 2.35, -0.69], ["O", -0.73, -2.95, 0.82], ["O", 2.74, -1.08, 1.29], ["Nb", 2.05, 0.43, 2.45], ["Nb", -0.75, -2.06, 2.41], ["Nb", 2.69, -2.02, -0.27], ["O", -1.1, -1.25, -3.03], ["O", -2.6, 1.95, -1.25], ["Nb", -3.56, 0.2, -0.26], ["Nb", 0.68, -1.99, -2.98], ["O", 2.27, 1.89, -2.26]], "+1": [["O", 0.91, -1.43, -1.02], ["O", 0.16, -0.72, 1.87], ["O", -0.91, 1.62, 0.76], ["O", 1.71, 1.09, 0.45], ["O", -1.88, -0.59, -0.72], ["O", -1.38, -0.2, -2.07], ["Nb", 1.97, 0.2, 2.45], ["O", 2.67, -1.32, 1.28], ["Nb", -0.89, -2.24, 2.37], ["O", -0.87, -3.18, 0.79], ["Nb", 2.56, -2.24, -0.29], ["O", -1.29, -1.37, -2.87], ["Nb", -0.9, 2.48, 2.32], ["O", 2.2, 1.68, -2.28], ["O", 0.78, 3.4, -0.98], ["O", 0.92, 1.76, 3.06]], "-3": [["O", -0.02, 0.96, -1.71], ["O", -1.82, -0.8, -0.06], ["O", -0.75, 1.59, 1.07], ["O", 1.06, -1.6, -0.78], ["O", 1.85, 0.93, 0.64], ["O", 0.3, -0.82, 2.04], ["Nb", 2.06, 0.1, 2.63], ["O", -1.11, -1.63, -2.8], ["Nb", -3.45, -0.05, -0.1], ["O", -2.85, 1.54, -1.25], ["O", 2.82, -1.45, 1.49], ["O", 1.0, 3.36, -0.72], ["Nb", -0.7, -2.35, 2.61], ["Nb", 0.6, 2.35, -2.66], ["O", -0.74, -3.35, 1.1], ["Nb", 0.68, -2.32, -2.68]]}}}, "notes": {"on all the methods": ["Charges from +3 to −3 were calculated, in a supercell of 70 atoms whose images lie 9.7 Å apart. There, at one mean-value k-point, away from Γ, VASP relaxed 164 defect structures with PBEsol, and then, with r²SCAN, the best at each charge that the defect held. A relaxation stops, often at its first step in the second functional, once it is predicted to gain under 4 meV more in the first or 8 meV in the second (16 after its first step), and that gain is counted. One that runs out of steps may have up to 50 meV left. The size correction (after Kumagai and Oba) uses a static permittivity of 17 to 58 by axis. Of the structures in PBEsol, 64 began from random distortions, at charges of +3, +2, +1, 0, −2 and −3, and 23 of these came to no usable end. Where PBEsol left other forms near the best there, the lowest few were relaxed in r²SCAN too. Last, nine in PBEsol began from the best structure of a nearby charge. That stage, with its finds carried to nearby charges, lowered the first supercell's own state by 0.24 eV at −2. Since the first supercell's size can decide between close structures, one more of them, at a charge of +2, was relaxed in r²SCAN in a larger one too. No clearly lower state came of that.", "This Zn has no valence electron left to give once the defect's charge is −3, so at +1 and +3 the further holes are on the host's atoms.", "Only the nearest neighbours are listed, so longer bonds may be left out.", "Every value leaves out spin–orbit coupling, which in r²SCAN hardly changes the host's gap.", "The host was relaxed with its symmetry kept. On a coarser k-mesh that both codes took, VASP's gap with the supercell's PAW files differs from our DFT code's in HSE06 by −0.085 eV (−2.1%), and in DD-RSH-CAM by −0.088 eV (−1.8%). The conduction-band bottom is set by our DFT code's gap, so depths below it from VASP's cells would change by as much against VASP's own.", "DD-RSH-CAM's share of exact exchange comes from the electronic permittivity in r²SCAN, and wasn't made self-consistent. Fitted to the screening in the random-phase approximation on r²SCAN's bands, its inverse range is 1.41 Å⁻¹.", "The search can still miss a lower structure. In 91 settled defects of a random sample, twelve further random starting structures at each charge that they held lowered the least energy at some Fermi level by over 0.1 eV in 11, in r²SCAN's first supercell. The median of those falls was 0.4 eV (17% of the gap), and the largest 1.9 eV. Counting unstable charges too, 27 of 424 states fell by over 0.1 eV. This record's values include no such further random structures.", "At a charge of −2, the stage with random starts replaced the search's earlier state, for a gain of under 0.5 eV. That earlier state didn't go on to any larger supercell or hybrid, where it could be the lower. ", "To scale any error here, 0.1 eV is 2.5% of this crystal's gap in HSE06. The tests and other runs of ours that the methods' notes cite mostly used earlier builds of the programs."], "on r²SCAN": ["Aligned by the mean electrostatic potential, HSE06's valence-band top lies 0.70 eV below r²SCAN's, and its conduction-band bottom 0.35 eV above r²SCAN's, whose gap is 3.01 eV with the supercell's settings. Unless it is said below, a deep level stays put while those edges move, so its depth changes by that edge's shift.", "With r²SCAN, VASP also relaxed the states that are stable or nearly so in a larger supercell, of 168 atoms whose images lie 12.8 Å apart, and corrected them likewise. That changed their energies by +0.53 eV at +3, +0.28 eV at +2, +0.06 eV at +1, +0.02 eV at 0, +0.03 eV at −1, +0.13 eV at −2 and +0.21 eV at −3. The results include those changes, while the structures and the relaxation that follows a capture are the first cell's. Any other charge takes the change of the nearest one that was repeated. Counting from the valence-band top, the first cell alone gave (+3/+2) at 0.95 eV; (+2/+1) at 1.20 eV; (+1/−3) at 1.50 eV. A still larger cell might move (+3/+2), (+2/+1) and the formation energy by up to as much again, either way.", "The level (+1/−3) takes more than one electron at once (negative U), and there the charge 0 lies 0.02 eV higher, −1 lies 0.42 eV higher and −2 lies 0.12 eV higher.", "At a charge of −3, it has 6 O at 1.96 to 2.22 Å, where Nb had 6 O at 1.80 to 2.22 Å. At a charge of +1, it has 5 O at 1.98 to 2.10 Å, where Nb had 5 O at 1.80 to 2.13 Å (of which 1 O is now 2.50 Å away), and lies 0.4 Å off the site, and one O atom has moved 1.8 Å off its site, and two O have formed a bond of 1.42 Å. At a charge of +2, with one unpaired electron and 84% of the atoms' spin on three O, it has 5 O at 1.94 to 2.21 Å, where Nb had 5 O at 1.80 to 2.13 Å (of which 1 O is now 2.80 Å away), and lies 0.5 Å off the site, and one O atom has moved 2.0 Å off its site, and two O have formed a bond of 1.35 Å. At a charge of +3, it has 5 O at 1.93 to 2.30 Å, where Nb had 5 O at 1.80 to 2.13 Å (of which 1 O is now 2.93 Å away), and lies 0.5 Å off the site, and one O atom has moved 2.2 Å off its site, and two O have formed a bond of 1.31 Å.", "At a charge of −1 it or the atoms near it can rearrange, but the best such structure that was found misses being stable by 0.42 eV where it comes nearest: it has 5 O at 1.90 to 2.20 Å, where Nb had 6 O at 1.80 to 2.22 Å (of which 1 O is now 2.40 Å away), and lies 0.4 Å off the site, and one O atom has moved 1.7 Å off its site, and two O have formed a bond of 1.48 Å.", "At a charge of +1 the defect can capture an electron from the conduction-band bottom, which frees 2.51 eV. Its luminescence isn't settled, since with the atoms held the charge of 0 didn't stay on the defect, so these numbers are only for information. The atoms then move, by 5.1 amu^½ Å in mass-weighted distance, and give 2.35 eV to phonons, so the emission peaks at 0.16 eV. Of that relaxation, 0.17 eV is the correction for the cell's size, mostly for the ions' polarisation beyond it. The motion and its forces are only those within the cell. By the forces that set off that motion, the phonons' mean energy is 11 meV, and so the Huang–Rhys factor is 217. That makes the band 0.38 eV wide at half its height in the cold, and 0.83 eV at 300 K. The two states' parabolas cross 0.00 eV up, which is the classical barrier to capture without light. Any error in HSE06's gap passes into these energies. This capture is at the level (+1/0), 1.55 eV above the valence-band top and 2.51 eV below the conduction-band bottom. That isn't among the levels above, since the state at a charge of 0 misses being stable by 0.02 eV where it comes nearest. In that state, with one unpaired electron and 90% of the atoms' spin on two O, it has 6 O at 1.94 to 2.30 Å, where Nb had 5 O at 1.80 to 2.13 Å, and lies 0.5 Å off the site, and one O atom has moved 1.4 Å off its site, and two O have formed a bond of 1.36 Å.", "In such a compound of Nb, HSE06's gap may be too wide as well as too narrow, and the levels' depths err with it. The edges' error also passes into the formation energies of charged states, and of those with a shallow or localised carrier.", "The formation energies count from the elements at 0 K, and not from a real growth, since a compound that limits that is held out so that predictions can be checked on it. So they don't tell how readily the defect forms, and may be below zero.", "Between the charges +3 and +2 this Zn's Bader charge changes by only 0.01 e, so the carriers that make that difference probably lie mostly on the host's atoms.", "Between the charges +2 and +1 this Zn's Bader charge changes by only 0.01 e, so the carriers that make that difference probably lie mostly on the host's atoms.", "Between the charges +1 and −3 this Zn's Bader charge changes by only 0.01 e, so the carriers that make that difference probably lie mostly on the host's atoms."], "on HSE06": ["Our DFT code then relaxed the perfect cell and eleven of the defect's structures in HSE06, on the same lattice. The perfect cell's atoms moved by up to 0.11 Å, which gained 1.05 eV, and the defect's structures were given the same moves beforehand. The valence-band top and the gap of 4.08 eV are HSE06's by our DFT code for the crystal's own cell, whose atoms were relaxed likewise, but on a k-mesh and with its symmetry kept. That widened the gap by 0.02 eV.", "At each structure's end our DFT code searched for a lower electronic state, with the net spin free. The atoms were held in that search, so it can miss a state that is lower only once they have moved. For the states that count it found none more than 0.03 eV lower.", "At a charge of +3 the defect was also relaxed from the structure and spin that it first had in DD-RSH-CAM, which gave no clearly lower state that it holds tightly. At a charge of +2 the defect was also relaxed from the structure and spin that it first had in DD-RSH-CAM, which gave no clearly lower state that it holds tightly. At a charge of +1 the defect was also relaxed from this hybrid's state at a charge of 0, with a further hole put on another O nearby, which gave no clearly lower state with that hole trapped.", "With r²SCAN, VASP also relaxed the states that are stable or nearly so in a larger supercell, of 168 atoms whose images lie 12.8 Å apart, and corrected them likewise. That changed their energies by +0.53 eV at +3, +0.28 eV at +2, +0.06 eV at +1, +0.02 eV at 0, +0.03 eV at −1, +0.13 eV at −2 and +0.21 eV at −3. HSE06 wasn't run in that cell, and its energies at those charges are given the same changes. A still larger cell might move a level by up to as much again, either way. Any other charge takes the change of the nearest one that was repeated.", "As the Fermi level rises through the gap, the defect's charge goes from +3 to +2, then +1, then 0, then −3. (+3/+2) lies 0.36 eV above the valence-band top and 3.72 eV below the conduction-band bottom. (+2/+1) lies 1.04 eV above the valence-band top and 3.04 eV below the conduction-band bottom. (+1/0) lies 1.43 eV above the valence-band top and 2.65 eV below the conduction-band bottom. (0/−3) lies 1.64 eV above the valence-band top and 2.44 eV below the conduction-band bottom. It takes more than one electron at once (negative U), and there the charge −1 lies 0.40 eV higher and −2 lies 0.21 eV higher.", "Counting from the valence-band top, the study from r²SCAN's energies, in HSE06's gap of 4.06 eV on r²SCAN's structure, has (+3/+2) at 0.70 eV; (+2/+1) at 0.97 eV; (+1/−3) at 1.54 eV.", "At a charge of −3, it has 6 O at 1.97 to 2.23 Å, where Nb had 6 O at 1.76 to 2.22 Å. At a charge of 0, with one unpaired electron and 93% of the atoms' spin on two O, it has 6 O at 1.96 to 2.38 Å, where Nb had 6 O at 1.76 to 2.22 Å, and lies 0.5 Å off the site, and one O atom has moved 1.5 Å off its site, and two O have formed a bond of 1.29 Å. At a charge of +1, it has 5 O at 2.00 to 2.13 Å, where Nb had 5 O at 1.76 to 2.13 Å (of which 1 O is now 2.50 Å away), and lies 0.4 Å off the site, and one O atom has moved 1.9 Å off its site, and two O have formed a bond of 1.40 Å. At a charge of +2, with one unpaired electron and 84% of the atoms' spin on two O, it has 3 O at 1.91 to 1.96 Å, where Nb had 5 O at 1.76 to 2.13 Å (of which 3 O are now 2.38 to 2.80 Å away), and lies 0.7 Å off the site, and one O atom has moved 1.7 Å off its site, and two O have formed a bond of 1.27 Å. At a charge of +3, it has 4 O at 1.91 to 2.18 Å, where Nb had 5 O at 1.76 to 2.13 Å (of which 2 O are now 2.47 to 3.06 Å away), and lies 0.6 Å off the site, and one O atom has moved 2.1 Å off its site, and two O have formed a bond of 1.22 Å.", "At a charge of −1 it can rearrange, but the best such structure that was found misses being stable by 0.40 eV where it comes nearest: it has 5 O at 1.93 to 2.27 Å, where Nb had 6 O at 1.76 to 2.22 Å (of which 1 O is now 2.44 Å away), and lies 0.4 Å off the site, and one O atom has moved 1.7 Å off its site, and two O have formed a bond of 1.43 Å.", "The defect's own relaxation in HSE06 gained 1.02 eV at +3, 0.77 eV at +2, 0.32 eV at +1, 0.15 eV at 0, 0.15 eV at −1, 0.13 eV at −2 and 0.15 eV at −3.", "The following capture's numbers are only for information, and aren't settled, since one of its two states isn't counted as stable. At a charge of −1 the defect can capture a hole from the valence-band top, which frees 2.04 eV. The atoms then rearrange, by 10.5 amu^½ Å in mass-weighted distance, and give 1.66 eV to phonons, so the emission peaks at 0.38 eV. Of that relaxation, 0.29 eV is the correction for the cell's size, mostly for the ions' polarisation beyond it. The motion and its forces are only those within the cell. An atom moves by 1.5 Å or more, even to the nearest copy of the final structure. By the forces that set off that motion, the phonons' mean energy is 58 meV, and so the Huang–Rhys factor is 29. That makes the band 0.73 eV wide at half its height in the cold, and 0.81 eV at 300 K. The two states' parabolas cross 0.02 eV up, which is the classical barrier to capture without light. Any error in HSE06's gap passes into these energies. This capture is at the level (0/−1), 2.04 eV above the valence-band top and 2.04 eV below the conduction-band bottom. That isn't among the levels above, since the state at a charge of −1 misses being stable by 0.40 eV where it comes nearest. In that state, it has 5 O at 1.93 to 2.27 Å, where Nb had 6 O at 1.76 to 2.22 Å (of which 1 O is now 2.44 Å away), and lies 0.4 Å off the site, and one O atom has moved 1.7 Å off its site, and two O have formed a bond of 1.43 Å.", "In such a compound of Nb, HSE06's gap may be too wide as well as too narrow, and the levels' depths err with it.", "The search didn't go past a charge of +3, at which two O are bonded to each other. Such a state can often take a further hole, so a higher charge may be stable.", "The search can miss holes that are trapped on separate anions, and the hybrid was given a further start for them only where its notes say so, on one choice of atoms. So a state with several holes may lie lower than any here, by some tenths of an eV or more, which would move or add levels on the valence band's side."], "on DD-RSH-CAM": ["Our DFT code then relaxed the perfect cell and eleven of the defect's structures in DD-RSH-CAM, on the same lattice. The perfect cell's atoms moved by up to 0.15 Å, which gained 1.89 eV, and the defect's structures were given the same moves beforehand. The valence-band top and the gap of 4.82 eV are DD-RSH-CAM's by our DFT code for the crystal's own cell, whose atoms were relaxed likewise, but on a k-mesh and with its symmetry kept. That hardly changed the gap. DD-RSH-CAM's share of exact exchange falls from 100% at short range to 18% at long range, which is the inverse of the crystal's electronic permittivity, and is half way between at 0.3 Å. Where a band edge is made of d levels whose shell isn't full, DD-RSH-CAM's gap can be far too wide: by 1 to 3 eV in the monoxides from MnO to NiO (Liu et al., 2020, J. Phys.: Condens. Matter 32, 015502). In our tests it is 0.7 eV too wide in TiO₂, whose shell is empty, and in LiCoO₂, whose cobalt has no moment, it is 6.5 eV where HSE06 gives 4.2.", "At each structure's end our DFT code searched for a lower electronic state, with the net spin free. The atoms were held in that search, so it can miss a state that is lower only once they have moved. At a charge of +3 the state that counts is that search's, with opposed moments and no net spin, and lies 0.34 eV below the state with no net spin from which the search began, which is part of its gain on relaxing.", "At a charge of +3 the defect was also relaxed from the structure and spin that it first had in HSE06, which gave the state that counts, whose gain on relaxing is from there. At a charge of +2 the defect was also relaxed from the structure and spin that it first had in HSE06, which gave no clearly lower state that it holds tightly. At a charge of +1 the defect was also relaxed from this hybrid's state at a charge of 0, with a further hole put on another O nearby, which gave no clearly lower state with that hole trapped.", "With r²SCAN, VASP also relaxed the states that are stable or nearly so in a larger supercell, of 168 atoms whose images lie 12.8 Å apart, and corrected them likewise. That changed their energies by +0.53 eV at +3, +0.28 eV at +2, +0.06 eV at +1, +0.02 eV at 0, +0.03 eV at −1, +0.13 eV at −2 and +0.21 eV at −3. DD-RSH-CAM wasn't run in that cell, and its energies at those charges are given the same changes. A still larger cell might move a level by up to as much again, either way. Any other charge takes the change of the nearest one that was repeated.", "As the Fermi level rises through the gap, the defect's charge goes from +3 to +2, then +1, then 0, then −3. (+3/+2) lies 0.92 eV above the valence-band top and 3.90 eV below the conduction-band bottom. (+2/+1) lies 1.72 eV above the valence-band top and 3.10 eV below the conduction-band bottom. (+1/0) lies 1.80 eV above the valence-band top and 3.01 eV below the conduction-band bottom. (0/−3) lies 2.28 eV above the valence-band top and 2.54 eV below the conduction-band bottom. It takes more than one electron at once (negative U), and there the charge −1 lies 0.46 eV higher and −2 lies 0.04 eV higher.", "Counting from the valence-band top, the study from r²SCAN's energies, in HSE06's gap of 4.1 eV, has (+3/+2) at 0.70 eV; (+2/+1) at 0.97 eV; (+1/−3) at 1.54 eV. That puts (+3/+2) 3.36 eV, (+2/+1) 3.09 eV and (+1/−3) 2.53 eV below HSE06's conduction-band bottom.", "At a charge of −3, it has 6 O at 1.97 to 2.23 Å, where Nb had 6 O at 1.75 to 2.21 Å. At a charge of 0, with one unpaired electron and 95% of the atoms' spin on two O, it has 5 O at 1.97 to 2.14 Å, where Nb had 6 O at 1.75 to 2.21 Å (of which 1 O is now 2.40 Å away), and lies 0.5 Å off the site, and one O atom has moved 1.5 Å off its site, and two O have formed a bond of 1.28 Å. At a charge of +1, it has 5 O at 2.00 to 2.13 Å, where Nb had 5 O at 1.75 to 2.12 Å (of which 1 O is now 2.50 Å away), and lies 0.4 Å off the site, and one O atom has moved 1.9 Å off its site, and two O have formed a bond of 1.38 Å. At a charge of +2, with one unpaired electron and 92% of the atoms' spin on two O, it has 3 O at 1.89 to 1.94 Å, where Nb had 5 O at 1.75 to 2.12 Å (of which 3 O are now 2.47 to 2.77 Å away), and lies 0.8 Å off the site, and one O atom has moved 1.5 Å off its site, and two O have formed a bond of 1.24 Å. At a charge of +3, it has 4 O at 1.87 to 2.19 Å, where Nb had 5 O at 1.75 to 2.12 Å (of which 3 O are now 2.90 to 3.39 Å away), and lies 1.3 Å off the site, and one O atom has moved 2.0 Å off its site, and two O have formed a bond of 1.25 Å.", "At a charge of −1 it can rearrange, but the best such structure that was found misses being stable by 0.46 eV where it comes nearest: it has 5 O at 1.93 to 2.30 Å, where Nb had 6 O at 1.75 to 2.21 Å (of which 1 O is now 2.46 Å away), and lies 0.4 Å off the site, and one O atom has moved 1.7 Å off its site, and two O have formed a bond of 1.42 Å.", "The defect's own relaxation in DD-RSH-CAM gained 0.61 eV at +3, 1.45 eV at +2, 0.61 eV at +1, 0.25 eV at 0, 0.27 eV at −1, 0.24 eV at −2 and 0.25 eV at −3.", "The following capture's numbers are only for information, and aren't settled, since one of its two states isn't counted as stable. At a charge of −2 the defect can capture an electron from the conduction-band bottom, which frees 2.57 eV. The atoms then move, by 3.3 amu^½ Å in mass-weighted distance, and give 2.09 eV to phonons, so the emission peaks at 0.49 eV. Of that relaxation, 0.38 eV is the correction for the cell's size, mostly for the ions' polarisation beyond it. The motion and its forces are only those within the cell. By the forces that set off that motion, the phonons' mean energy is 53 meV, and so the Huang–Rhys factor is 39. That makes the band 0.78 eV wide at half its height in the cold, and 0.89 eV at 300 K. The two states' parabolas cross 0.03 eV up, which is the classical barrier to capture without light. Any error in DD-RSH-CAM's gap passes into these energies. This capture is at the level (−2/−3), 2.24 eV above the valence-band top and 2.57 eV below the conduction-band bottom. That isn't among the levels above, since the state at a charge of −2 misses being stable by 0.04 eV where it comes nearest. In that state, with one unpaired electron and 85% of the atoms' spin on one O, it has 6 O at 2.01 to 2.25 Å, where Nb had 6 O at 1.75 to 2.21 Å.", "The charge +1 is stable by only 0.04 eV, which is within this method's error, so it may not be stable at all.", "The search can miss holes that are trapped on separate anions, and the hybrid was given a further start for them only where its notes say so, on one choice of atoms. So a state with several holes may lie lower than any here, by some tenths of an eV or more, which would move or add levels on the valence band's side."]}, "run_times": ["HSE06 single point, with a search for lower states, in our DFT code, 2 runs (70 atoms): 511 to 1,315 s each on 8 vCPUs (Intel Xeon).", "HSE06 relaxation, with a search for lower states, in our DFT code, 12 runs (70 atoms): 240 to 3,824 s each on 8 vCPUs (AMD EPYC, Intel Xeon).", "HSE06 band edges of the host in our DFT code (14 atoms): 23 s on 16 vCPUs (AMD EPYC).", "HSE06 relaxation of the host's own cell in our DFT code (14 atoms): 71 s on 8 vCPUs (AMD EPYC).", "HSE06 band edges of the host in our DFT code (14 atoms): 105 s on 8 vCPUs (Intel Xeon).", "DD-RSH-CAM single point, with a search for lower states, in our DFT code, 2 runs (70 atoms): 163 to 468 s each on 8 vCPUs (AMD EPYC).", "DD-RSH-CAM relaxation, with a search for lower states, in our DFT code, 13 runs (70 atoms): 824 to 8,048 s each on 8 vCPUs (AMD EPYC, Intel Xeon).", "DD-RSH-CAM band edges of the host in our DFT code (14 atoms): 26 s on 16 vCPUs (AMD EPYC).", "DD-RSH-CAM relaxation of the host's own cell in our DFT code (14 atoms): 243 s on 8 vCPUs (Intel Xeon).", "DD-RSH-CAM band edges of the host in our DFT code (14 atoms): 176 s on 8 vCPUs (Intel Xeon).", "HSE06 single point of a reference in our DFT code, 2 runs (1 to 2 atoms): 20 to 28 s each on 8 vCPUs (AMD EPYC).", "r²SCAN single point, with a search for lower states, in our DFT code, 5 runs (70 atoms): 39 to 139 s each on 8 vCPUs (AMD EPYC, Intel Xeon).", "r²SCAN single point of a reference in our DFT code, 2 runs (1 to 2 atoms): 5 to 6 s each on 8 vCPUs (AMD EPYC).", "G₀W₀ of the host in our DFT code (14 atoms): 17 s on 16 vCPUs (AMD EPYC).", "G₀W₀ of a doped supercell in our DFT code, 2 runs (70 atoms): 59 to 103 s each on 16 vCPUs (AMD EPYC, Intel Xeon)."]}